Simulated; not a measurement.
{"formula": "C7H10N2O5", "space_group": "P2_1", "property": "electric field gradients and quadrupole couplings", "method": {"name": "r²SCAN+rVV10", "program": "dft", "known_error": "In our tests on 74 crystals, 83 quadrupole couplings of various elements lay typically 10% from the measured ones, and within 25% four times in five, though small ones can be far off."}, "notes": ["The gradients are for atoms at rest. Vzz is the tensor's principal value of largest size. A coupling is the size of eQVzz/h, for the isotope's tabulated quadrupole moment Q (Stone, IAEA, INDC(NDS)-0833, 2021). A site's number counts its element's sites in the structure's order.", "Our tests had no ²H, and no ¹⁴N in a molecule. Where water or a CH₃, NH₃ or NH₄ group turns, a measured coupling is an average, and can be far smaller.", "The remaining notes are on the crystal's structure and ground state.", "In a crystal of molecules, the gap in r²SCAN+rVV10 was typically 35 to 45% narrower than by G₀W₀ in our tests."], "caution": "Some of these results are doubtful; see the notes after them.", "values": {"sites": {"C1": {"Vzz_1e21_V_per_m2": 3.52, "asymmetry": 0.27}, "C2": {"Vzz_1e21_V_per_m2": 3.67, "asymmetry": 0.19}, "C3": {"Vzz_1e21_V_per_m2": 1.18, "asymmetry": 0.92}, "C4": {"Vzz_1e21_V_per_m2": -0.92, "asymmetry": 0.7}, "C5": {"Vzz_1e21_V_per_m2": -2.14, "asymmetry": 0.55}, "C6": {"Vzz_1e21_V_per_m2": -3.11, "asymmetry": 0.38}, "C7": {"Vzz_1e21_V_per_m2": 3.43, "asymmetry": 0.46}, "H1": {"Vzz_1e21_V_per_m2": 2.61, "asymmetry": 0.07, "isotope": "2H", "quadrupole_coupling_size_MHz": 0.181, "highest_NQR_line_MHz": 0.139}, "H2": {"Vzz_1e21_V_per_m2": 2.76, "asymmetry": 0.01, "isotope": "2H", "quadrupole_coupling_size_MHz": 0.191, "highest_NQR_line_MHz": 0.144}, "H3": {"Vzz_1e21_V_per_m2": 2.59, "asymmetry": 0.09, "isotope": "2H", "quadrupole_coupling_size_MHz": 0.179, "highest_NQR_line_MHz": 0.138}, "H4": {"Vzz_1e21_V_per_m2": 3.13, "asymmetry": 0.1, "isotope": "2H", "quadrupole_coupling_size_MHz": 0.217, "highest_NQR_line_MHz": 0.168}, "H5": {"Vzz_1e21_V_per_m2": 1.79, "asymmetry": 0.2, "isotope": "2H", "quadrupole_coupling_size_MHz": 0.124, "highest_NQR_line_MHz": 0.099}, "H6": {"Vzz_1e21_V_per_m2": 3.08, "asymmetry": 0.11, "isotope": "2H", "quadrupole_coupling_size_MHz": 0.213, "highest_NQR_line_MHz": 0.165}, "H7": {"Vzz_1e21_V_per_m2": 2.25, "asymmetry": 0.02, "isotope": "2H", "quadrupole_coupling_size_MHz": 0.155, "highest_NQR_line_MHz": 0.117}, "H8": {"Vzz_1e21_V_per_m2": 2.68, "asymmetry": 0.02, "isotope": "2H", "quadrupole_coupling_size_MHz": 0.185, "highest_NQR_line_MHz": 0.14}, "H9": {"Vzz_1e21_V_per_m2": 2.66, "asymmetry": 0.04, "isotope": "2H", "quadrupole_coupling_size_MHz": 0.184, "highest_NQR_line_MHz": 0.14}, "H10": {"Vzz_1e21_V_per_m2": 2.28, "asymmetry": 0.01, "isotope": "2H", "quadrupole_coupling_size_MHz": 0.158, "highest_NQR_line_MHz": 0.119}, "O1": {"Vzz_1e21_V_per_m2": -12.7, "asymmetry": 0.45, "isotope": "17O", "quadrupole_coupling_size_MHz": 7.84, "highest_NQR_line_MHz": 2.27}, "O2": {"Vzz_1e21_V_per_m2": 14.5, "asymmetry": 0.42, "isotope": "17O", "quadrupole_coupling_size_MHz": 8.97, "highest_NQR_line_MHz": 2.61}, "O3": {"Vzz_1e21_V_per_m2": -11.9, "asymmetry": 0.7, "isotope": "17O", "quadrupole_coupling_size_MHz": 7.36, "highest_NQR_line_MHz": 2.04}, "O4": {"Vzz_1e21_V_per_m2": 17.7, "asymmetry": 0.48, "isotope": "17O", "quadrupole_coupling_size_MHz": 11.0, "highest_NQR_line_MHz": 3.16}, "O5": {"Vzz_1e21_V_per_m2": -11.0, "asymmetry": 0.99, "isotope": "17O", "quadrupole_coupling_size_MHz": 6.8, "highest_NQR_line_MHz": 1.8}, "N1": {"Vzz_1e21_V_per_m2": 13.0, "asymmetry": 0.15, "Vzz_axis": "towards a neighbouring O", "isotope": "14N", "quadrupole_coupling_size_MHz": 6.45, "highest_NQR_line_MHz": 5.08}, "N2": {"Vzz_1e21_V_per_m2": -3.25, "asymmetry": 0.95, "Vzz_axis": "at 34° to the line to its nearest atom, an H", "isotope": "14N", "quadrupole_coupling_size_MHz": 1.61, "highest_NQR_line_MHz": 1.58}}}, "structure": {"cell": {"a": 6.79, "b": 6.375, "c": 9.098, "beta": 100.21}, "sites": [["C", "2a", 0.1717, 0, 0.3192], ["C", "2a", 0.1845, 0.8599, 0.4571], ["C", "2a", 0.2082, 0.8823, 0.1797], ["C", "2a", 0.2378, 0.0385, 0.064], ["C", "2a", 0.2507, 0.0224, 0.9098], ["C", "2a", 0.2737, 0.244, 0.0939], ["C", "2a", 0.2883, 0.346, 0.2412], ["H", "2a", 0.0231, 0.0718, 0.297], ["H", "2a", 0.0802, 0.7804, 0.1424], ["H", "2a", 0.1522, 0.4306, 0.2538], ["H", "2a", 0.2223, 0.5193, 0.5602], ["H", "2a", 0.2496, 0.8747, 0.7229], ["H", "2a", 0.2991, 0.3465, 0.6867], ["H", "2a", 0.3139, 0.2411, 0.4589], ["H", "2a", 0.3411, 0.7827, 0.2064], ["H", "2a", 0.415, 0.4527, 0.2657], ["H", "2a", 0.4617, 0.109, 0.3628], ["O", "2a", 0.0816, 0.6966, 0.4433], ["O", "2a", 0.2265, 0.8486, 0.8305], ["O", "2a", 0.2987, 0.9226, 0.5737], ["O", "2a", 0.3049, 0.3508, 0.9737], ["O", "2a", 0.3357, 0.4283, 0.6031], ["N", "2a", 0.2896, 0.2067, 0.854], ["N", "2a", 0.3192, 0.1752, 0.3542]], "relaxed_in": "r²SCAN+rVV10", "starting_structure": "a measured one from the Crystallography Open Database"}, "ground_state": {"method": "r²SCAN+rVV10", "program": "dft", "energy_above_hull_meV_per_atom": 235, "magnetic_order": "none"}, "notes_on_the_results": {"notes": ["By Löwdin's projections, N1's p orbital along the axis of Vzz holds 0.84 electrons, and the two across it 1.44 each on average; N2's p orbital along the axis of Vzz holds 1.43 electrons, and the two across it 1.26 each on average. These counts move charge from anions to cations, so they compare only between sites with like neighbours, and to about 0.03 electron. In our tests such counts followed large changes of a gradient, but not always those of about 10%.", "Where the asymmetry is near 1, Vzz's sign and axis say little."]}, "run_times": {"this_property": ["r²SCAN+rVV10 single point with electric field gradients (48 atoms, 96 k-points): 15 s on 16 vCPUs (Intel Xeon).", "r²SCAN+rVV10 single point (48 atoms, 96 k-points): 28 s on 16 vCPUs (Intel Xeon).", "Together these used 11 vCPU-minutes."]}}